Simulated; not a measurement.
{"formula": "BaZrGe2O7", "space_group": "C2", "property": "lattice thermal conductivity", "of": {"temperature_K": 600}, "method": {"name": "the phonons' Boltzmann equation with three-phonon, four-phonon and isotope scattering, and wave-like tunnelling between branches, on forces from r²SCAN", "program": "The DFT code, phono3py 4.13 and FourPhonon 1.3, with our own scripts for the force constants", "known_error": "In our test of r²SCAN near 300 K on 7 crystals with such strongly damped phonons, it was typically a factor of 1.4 from the measured value, and mostly too low."}, "notes": ["The crystal is taken as perfectly ordered, and any mixing of its elements on one kind of site, as in a solid solution, would usually lower the conductivity, and greatly if their masses differ widely.", "The conductivity is a mean over directions, for the perfect lattice as it is at 0 K, whether or not that survives to this temperature.", "The force constants were fitted to the forces in 142 randomly displaced supercells, with Born charges found by perturbation theory with r²SCAN.", "The strongest bonds set the cubic forces' share, which says little of a loosely held atom.", "The carriers' medians are weighted by the heat that each mode carries, and that of the free path needn't be the product of the other two. These medians follow whichever modes still carry the heat, so more scattering can raise them.", "Branches are counted from the lowest at each wavevector.", "The phonons' mesh has 770 wavevectors, and a listed mode's share of the heat is that of all its equivalent wavevectors together. The modes nearest Γ also stand for the longer waves that the mesh misses, so their shares, and those of the lowest frequencies, depend on the mesh.", "Tunnelling between branches is in the conductivity, and is left out of the shares of the heat and of the medians.", "An element's sites are numbered in the order in which the structure lists them.", "Wavevectors q are in the reciprocal axes of the conventional cell.", "The remaining notes are on the crystal's structure and ground state.", "The gap in r²SCAN is typically 20 to 30% too narrow, by our tests."], "caution": "Some of these results are doubtful; see the notes after them.", "structure": {"cell": {"a": 7.39, "b": 8.972, "c": 4.878, "beta": 98.95}, "sites": [["Ba", "2a", 0, 0, 0], ["Zr", "2a", 0, 0.587, 0], ["Ge", "4c", 0.2139, 0.2656, 0.433], ["O", "2b", 0, 0.1872, 0.5], ["O", "4c", 0.1349, 0.7664, 0.2594], ["O", "4c", 0.1669, 0.4296, 0.2391], ["O", "4c", 0.2057, 0.628, 0.7733]], "relaxed_in": "r²SCAN", "starting_structure": "a calculated one from the Alexandria database"}, "values": {"conductivity_W_per_m_K": 2.1, "conductivity_by_axis_W_per_m_K": {"a": 2.3, "b": 1.6, "c": 2.4}, "principal_conductivities_W_per_m_K": [1.6, 2.1, 2.7], "isotopically_pure_conductivity_W_per_m_K": 2.1, "conductivity_in_100_nm_grains_W_per_m_K": 1.9, "conductivity_by_axis_within_one_100_nm_grain_W_per_m_K": {"a": 2.0, "b": 1.4, "c": 2.1}, "frequency_below_which_heat_is_carried_in_100_nm_grains_cm-1": {"50%": 79, "90%": 286}, "percent_of_heat_by_the_lowest_three_branches_in_100_nm_grains": 60, "lattice_thermal_diffusivity_mm2_per_s": 0.81, "isochoric_heat_capacity_MJ_per_m3_K": 2.62, "heat_carriers": {"median_free_path_nm": 5.9, "median_speed_km_per_s": 2.7, "median_lifetime_ps": 2.0, "percent_of_heat_capacity_that_carries_half_the_heat": 1.3}, "frequency_below_which_heat_is_carried_cm-1": {"50%": 68, "90%": 266}, "percent_of_heat_by_frequency_cm-1": {"0 to 50": 39, "50 to 100": 33, "100 to 150": 10, "150 to 200": 5, "200 to 250": 3, "250 to 300": 4, "300 to 350": 2, "350 to 400": 2, "over 400": 3}, "percent_of_heat_by_branch": {"1": 21, "2": 29, "3": 15, "4": 10, "5": 3, "6": 3, "7 to 33": 20}, "modes_that_carry_the_most_heat": [{"branch": 2, "at": "q = (1/7, 0, −1/11)", "equivalent_wavevectors": 2, "frequency_cm-1": 26, "speed_km_per_s": 3.2, "lifetime_ps": 36, "percent_of_heat": 2.5}, {"branch": 1, "at": "q = (0, 0, 1/11)", "equivalent_wavevectors": 2, "frequency_cm-1": 22, "speed_km_per_s": 3.9, "lifetime_ps": 23, "percent_of_heat": 2.4}, {"branch": 2, "at": "q = (0, 0, 1/11)", "equivalent_wavevectors": 2, "frequency_cm-1": 24, "speed_km_per_s": 3.8, "lifetime_ps": 22, "percent_of_heat": 2.3}, {"branch": 1, "at": "q = (1/7, 0, 0)", "equivalent_wavevectors": 2, "frequency_cm-1": 20, "speed_km_per_s": 3.5, "lifetime_ps": 24, "percent_of_heat": 2.1}, {"branch": 3, "at": "q = (0, 0, 1/11)", "equivalent_wavevectors": 2, "frequency_cm-1": 36, "speed_km_per_s": 5.6, "lifetime_ps": 8.7, "percent_of_heat": 1.9}, {"branch": 2, "at": "q = (1/7, 0, 0)", "equivalent_wavevectors": 2, "frequency_cm-1": 25, "speed_km_per_s": 3.6, "lifetime_ps": 19, "percent_of_heat": 1.8}, {"branch": 1, "at": "q = (1/7, 1/5, 0)", "equivalent_wavevectors": 4, "frequency_cm-1": 27, "speed_km_per_s": 3.4, "lifetime_ps": 11, "percent_of_heat": 1.7}, {"branch": 2, "at": "q = (0, 1/5, 1/11)", "equivalent_wavevectors": 4, "frequency_cm-1": 30, "speed_km_per_s": 3.3, "lifetime_ps": 11, "percent_of_heat": 1.6}], "heat_capacity_weighted_anharmonic_linewidth_percent_of_frequency": 4.3, "cubic_forces_at_classical_thermal_displacements_percent_of_harmonic": 22, "four_phonon_percent_of_heat_carrying_phonons_scattering": 14, "tunnelling_percent_of_conductivity": 24}, "ground_state": {"method": "r²SCAN", "program": "dft", "energy_above_hull_meV_per_atom": 49, "magnetic_order": "none"}, "notes_on_the_results": {"notes": ["The direction of the lowest principal value lies along b.", "The conductivity would be 13% higher without four-phonon scattering, and unchanged in the relaxation-time approximation.", "Our own correction for the longest sound waves, which phono3py's mesh samples poorly, gives 9% of the conductivity.", "The grains' walls are taken to scatter every phonon. The conductivity in grains includes 0.50 W/(m K) of tunnelling, which was calculated again with the walls' scattering added to the modes' widths. The values by axis within one grain include tunnelling.", "Tunnelling isn't calculated again for the mean values without four-phonon scattering and with one isotope of each element, but is held at 0.50 W/(m K).", "By the fitted force constants, the lowest optical mode at Γ is 45 cm⁻¹, moving the atoms mostly along c, with 53% of its kinetic energy on Ba, 27% on O (14% on O2) and 13% on Zr; and the lowest mode of the waves that double the cell, at q = (1/2, 1/2, 0), is 48 cm⁻¹, with 30% of its kinetic energy on Ba, 24% on O (10% on O4), 23% on Ge and 23% on Zr. A mode can be low because its atoms are heavy, so these shares needn't show which atom is held most loosely.", "At 600 K its phonons are strongly damped. Heat then also shifts their frequencies, which is left out, and can change the value by a third or more.", "A separate calculation of its harmonic spectrum, by frozen waves, found no imaginary mode at its own wavevectors."]}, "run_times": {"this_property": ["Drawing of randomly displaced supercells: 2 s on 4 vCPUs (Intel Xeon).", "r²SCAN single point, 118 runs: from 12 s (33 atoms, 6 k-points) to 47 s (55 atoms, 6 k-points) on 4 vCPUs (Intel Xeon), summing to 46 min.", "r²SCAN single point, 28 runs: from 10 s to 23 s (both of those: 55 atoms, 9 k-points) on 16 vCPUs (Intel Xeon), summing to 6.7 min.", "r²SCAN DFPT permittivity and Born charges with their ground state (11 atoms, 64 k-points, further k-points of its own for the field's response): 19 s on 16 vCPUs (Intel Xeon).", "phono3py and FourPhonon, phonon Boltzmann transport with three-phonon scattering and randomly sampled four-phonon processes, after a fit of force constants to given forces (11 atoms, 770 three-phonon q-points): 7.7 min on 16 vCPUs (AMD EPYC).", "Together these used 7.0 vCPU-hours."]}}